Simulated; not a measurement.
{"formula": "La8PSe4S3", "space_group": "R-3m", "property": "orbital make-up of the electronic states", "method": {"name": "r²SCAN+rVV10, with Löwdin's projections of the states", "program": "our DFT code", "known_error": "In our tests on 61 crystals, our DFT code and VASP agreed within 0.05 eV on a centre and 1 point on a share nine times in ten, but another choice of orbitals often changes a share by 10 to 60% of itself, and typically moves a centre by 0.1 eV, or by 0.3 for an early metal's d and 0.7 for a metal's p."}, "notes": ["Our DFT code projects the states on free atoms' orbitals, made orthogonal by Löwdin's method, and our own script averages over energy, so counts and shares are approximate.", "A shell's centre is the mean energy of the middle 80% of its filled states, over all its element's atoms, and its marks are the means around their 10% and 90% points. Its count includes its share of the bonds, so a formally empty shell has one too.", "Energies are from the Fermi level, and states are counted down to −12 eV, or −17 for La 5d, P 3p, Se 4p and S 3p. A shell may have gaps between its marks, so its centre is a mean and needn't be a level. Weight in a distant band can pull a mark far out, and the centre too.", "Densities of states are of both spins, and are converged to about 5%, except beside narrow peaks and in dips. Those at the Fermi level are averaged over about 0.1 eV, so beside a steep edge they take in its tail.", "The rest of the states lies in shells that aren't named, such as most elements' outer s, or in no orbital, as between the atoms. Most metals' empty p shells aren't projected on, so their neighbours' counts and shares take in part of that weight.", "The d shell of La is wide enough to take in part of the neighbours' states, so its weight in the filled states and at the Fermi level can be too high.", "The f shell of La is empty in the free atom, so its count is mixed in from other states, and its weight in the filled states and at the Fermi level depends much on the projection.", "These states are calculated without spin–orbit coupling, which would split Se 4p."], "structure": {"cell": {"a": 8.445, "c": 20.969}, "sites": [["La", "6c", 0, 0, 0.2561], ["La", "18h", 0.1657, 0.8343, 0.0772], ["P", "3a", 0, 0, 0], ["Se", "3b", 0, 0, 0.5], ["Se", "9d", 0.5, 0, 0.5], ["S", "9e", 0.5, 0, 0]], "relaxed_in": "r²SCAN+rVV10", "starting_structure": "a calculated one from the Alexandria database"}, "values": {"filled_shells": {"La 5d": {"electrons_per_atom": 2.1, "centre_eV": null, "lower_mark_eV": null, "upper_mark_eV": -0.3}, "La 4f": {"electrons_per_atom": 0.2, "centre_eV": -2.42, "lower_mark_eV": -4.8, "upper_mark_eV": -0.1}, "P 3p": {"electrons_per_atom": 3.7, "centre_eV": -2.85, "lower_mark_eV": -3.6, "upper_mark_eV": -2.6}, "Se 4p": {"electrons_per_atom": 4.5, "centre_eV": -4.23, "lower_mark_eV": -5.2, "upper_mark_eV": -3.5}, "S 3p": {"electrons_per_atom": 4.5, "centre_eV": -4.71, "lower_mark_eV": -5.4, "upper_mark_eV": -3.9}}, "states_at_the_fermi_level_per_eV_per_atom": 0.48, "mean_states_per_eV_per_atom_in_ranges_from_the_fermi_level": {"−1.5 to 0 eV": 0.28, "−0.3 to 0 eV": 0.42, "0 to 0.3 eV": 0.49, "0 to 1.5 eV": 0.9}, "shares_at_the_fermi_level_percent": {"La 5d": 73, "La 4f": 16, "Se 4p": 3, "S 3p": 2, "P 3p": 1, "the rest": 5}, "states_at_the_fermi_level_per_eV_per_atom_of_its_element": {"La 5d": 0.7, "La 4f": 0.15, "P 3p": 0.06, "Se 4p": 0.066, "S 3p": 0.042}}, "ground_state": {"method": "r²SCAN+rVV10", "program": "our DFT code", "energy_above_hull_meV_per_atom": 0, "magnetic_order": "none"}, "notes_on_the_results": {"notes": ["Part of La 5d lies far down, among the s bands, which pull its lower mark down to −9.2 eV, and can pull its centre too, which comes out at −3.27 eV, so neither is given as a value.", "Within 1.5 eV of the Fermi level the density of states, per eV and atom and averaged over about 0.1 eV, is highest (2.90) at the upper end of that range. Within 1.5 eV of the Fermi level it is lowest (0.081) at the lower end of that range."]}, "run_times": {"this_property": ["Our DFT code, r²SCAN+rVV10 single point with density of states (16 atoms, 5×5×5 k-mesh, 10×10×10 k-mesh for the density of states): 67 s on 16 vCPUs (AMD EPYC)."]}}